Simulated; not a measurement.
{"formula": "TlErSe2", "space_group": "R-3m", "property": "orbital make-up of the electronic states", "method": {"name": "r²SCAN+rVV10, with Löwdin's projections of the states", "program": "our DFT code", "known_error": "In our tests on 61 crystals, our DFT code and VASP agreed within 0.05 eV on a centre and 1 point on a share nine times in ten, but another choice of orbitals often changes a share by 10 to 60% of itself, and typically moves a centre by 0.1 eV, or by 0.3 for an early metal's d and 0.7 for a metal's p."}, "notes": ["Our DFT code projects the states on free atoms' orbitals, made orthogonal by Löwdin's method, and our own script averages over energy, so counts and shares are approximate.", "A shell's centre is the mean energy of the middle 80% of its filled states, over all its element's atoms, and its marks are the means around their 10% and 90% points. Its count includes its share of the bonds, so a formally empty shell has one too.", "Energies are from the valence-band top, and states are counted down to −17 eV. A shell may have gaps between its marks, so its centre is a mean and needn't be a level. Weight in a distant band can pull a mark far out, and the centre too.", "The shares of the highest filled and the lowest empty state are means over any states that are degenerate with them. Those within 0.3 eV can differ, since a flatter band nearby can outweigh that state.", "The rest of the states lies in shells that aren't named, such as most elements' outer s, or in no orbital, as between the atoms. Most metals' empty p shells aren't projected on, so their neighbours' counts and shares take in part of that weight.", "The d shell of Er is wide enough to take in part of the neighbours' states, so its weight in the filled states can be too high.", "These states are calculated without spin–orbit coupling, which would split Se 4p and Tl 6p.", "The remaining notes are on the crystal's structure and ground state.", "Er is calculated as trivalent, with its 4f electrons held in the core, so their moment and levels are left out. Its PAW file is pslibrary's, regenerated with an added f projector that was set by agreement with VASP.", "The gap in r²SCAN+rVV10 is typically 20 to 30% too narrow, by our tests.", "With spin–orbit coupling a gap in r²SCAN+rVV10 is usually too narrow, so it needn't be nearer the real one than the gap without.", "The ground state's values with spin–orbit coupling are our DFT code's without it, plus the changes that VASP finds in r²SCAN, since our DFT code can't add it with our PAW files that hold 4f electrons in the core."], "caution": "The crystal's structure or ground state is in some doubt; see the notes after the results.", "structure": {"cell": {"a": 4.091, "c": 23.101}, "sites": [["Tl", "3a", 0, 0, 0], ["Er", "3b", 0, 0, 0.5], ["Se", "6c", 0, 0, 0.2346]], "relaxed_in": "r²SCAN+rVV10", "starting_structure": "a calculated one from the Materials Project"}, "values": {"filled_shells": {"Tl 6s": {"electrons_per_atom": 1.9, "centre_eV": -5.05, "lower_mark_eV": -6.6, "upper_mark_eV": -1.6}, "Tl 6p": {"electrons_per_atom": 0.9, "centre_eV": null, "lower_mark_eV": null, "upper_mark_eV": -2.3}, "Er 5d": {"electrons_per_atom": 1.8, "centre_eV": null, "lower_mark_eV": null, "upper_mark_eV": -1.9}, "Se 4p": {"electrons_per_atom": 4.6, "centre_eV": -2.79, "lower_mark_eV": -4.6, "upper_mark_eV": -1.6}}, "shares_within_0.3_eV_of_the_valence_band_top_percent": {"Se 4p": 75, "Tl 6s": 20, "Er 5d": 1, "Tl 6p": 1, "the rest": 2}, "shares_within_0.3_eV_of_the_conduction_band_bottom_percent": {"Er 5d": 41, "Tl 6p": 35, "Se 4p": 10, "Tl 6s": 1, "the rest": 13}, "shares_of_the_highest_filled_state_percent": {"Se 4p": 77, "Tl 6s": 21, "the rest": 1}, "shares_of_the_lowest_empty_state_percent": {"Tl 6p": 57, "Se 4p": 15, "Er 5d": 12, "the rest": 16}}, "ground_state": {"method": "r²SCAN+rVV10", "program": "our DFT code", "energy_above_hull_meV_per_atom": 0, "magnetic_order_without_4f_moments": "none"}, "notes_on_the_results": {"notes": ["Part of Tl 6p lies far down, among the s bands, which pull its lower mark down to −13.0 eV, and can pull its centre too, which comes out at −5.18 eV, so neither is given as a value.", "Part of Er 5d lies far down, among the s bands, which pull its lower mark down to −12.3 eV, and can pull its centre too, which comes out at −3.92 eV, so neither is given as a value.", "The remaining notes are on the crystal's structure and ground state.", "The ground state's band edges weren't searched for again with spin–orbit coupling, so its gap with that may be too wide."]}, "run_times": {"this_property": ["Our DFT code, r²SCAN+rVV10 single point with density of states (4 atoms, 7×7×7 k-mesh, 16×16×16 k-mesh for the density of states): 11 s on 16 vCPUs (AMD EPYC)."]}}